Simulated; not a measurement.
{"formula": "KEuHgSe3", "space_group": "Cmcm", "property": "magnetic ground state among collinear orders", "method": {"name": "r²SCAN+rVV10", "program": "dft", "known_error": "On compounds whose moments are Eu's in our tests, it told rightly whether a magnet has a net moment or is an antiferromagnet in 40 of 65, gave a net moment to 25 of the 51 antiferromagnets, and gave moments to all 6 that have no magnetic order. Its competing phases and elements may have used any of our builds. Put on one zero, their energies agreed within 0.13 meV per atom in nine of ten, but about one magnetic run in fifty ended in another state."}, "notes": ["The moments are spins alone, and a site's is that within a sphere whose radius is about 0.4 of its atom's shortest bond.", "A label such as Se1 counts that element's sites, in the structure's order.", "The values with spin–orbit coupling rest on a further run, with no atom moved and the spins started along c. All the others leave it out.", "r²SCAN puts Eu's filled 4f levels too high, which narrows the gap of a compound of divalent Eu or closes it, and its volume can be 5% too small."], "caution": "Some of these results are doubtful; see the notes after them.", "structure": {"cell": {"a": 4.288, "b": 14.4, "c": 11.21}, "sites": [["K", "4c", 0, 0.2523, 0.25], ["Eu", "4a", 0, 0, 0], ["Hg", "4c", 0, 0.5437, 0.25], ["Se", "4c", 0, 0.926, 0.25], ["Se", "8f", 0, 0.3638, 0.5506]], "relaxed_in": "r²SCAN+rVV10", "starting_structure": "a calculated one from the Alexandria database"}, "values": {"magnetic_order": "antiferromagnetic", "kind_of_order_is_decided_in_this_method": false, "net_moment_μB_per_formula_unit": 0.0, "site_moments_μB": {"Eu": [6.46, -6.46], "Se1": [0.08, -0.08], "Se2": [0.13, -0.13]}, "with_spin_orbit": {"sizes_of_spin_moments_μB": {"Eu": 6.43}}, "without_it_on_the_same_k_points": {"sizes_of_spin_moments_μB": {"Eu": 6.46}}, "list_of_orders": [{"order": "the ground state's order (spins opposed in none of the Eu–Eu pairs at 4.29 Å, none at 5.61 Å and all at 7.51 Å)", "energy_meV_per_magnetic_atom": -1.3}, {"order": "parallel spins", "energy_meV_per_magnetic_atom": 0}, {"order": "spins opposed in none of the Eu–Eu pairs at 4.29 Å, half at 5.61 Å and all at 7.51 Å", "energy_meV_per_magnetic_atom": 3.5}, {"order": "spins opposed in none of the Eu–Eu pairs at 4.29 Å, half at 5.61 Å and none at 7.51 Å", "energy_meV_per_magnetic_atom": 4.0}, {"order": "spins opposed in all of the Eu–Eu pairs at 4.29 Å, none at 5.61 Å and half at 7.51 Å", "energy_meV_per_magnetic_atom": 25}]}, "ground_state": {"method": "r²SCAN+rVV10", "program": "dft", "energy_above_hull_meV_per_atom": 40}, "notes_on_the_results": {"notes": ["By their coarse meshes of k-points, the list's energies can be several meV off.", "The magnetic order is undecided, since the lowest states are too close to rank with confidence. One of them has a net moment of 6.0 μB per formula unit, and the values are for another. Spins are parallel out to 7.06 Å, and opposed in all of the Eu–Eu pairs at 7.51 Å and in none at 8.58 Å. The spins form alternating (010) layers, 7.2 Å apart.", "This is the lowest state found from ten collinear starts. The list's distances and energies, per Eu, are from rougher runs with fewer k-points, on the structure relaxed from parallel spins. With the full k-points, and relaxed only where that promised a gain, this state lies 1.5 meV per Eu below parallel spins. Relaxing this order promised next to no gain, so its structure is the one to which the parallel start relaxed. The list leaves out further states, from +6.3 up.", "r²SCAN+rVV10 can choose the wrong magnetic order in a metal."]}}